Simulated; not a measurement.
{"formula": "Tl2SrCeS4", "space_group": "P2/m", "property": "relaxed structure and formation energy", "method": {"name": "r²SCAN+rVV10", "program": "our DFT code", "known_error": "On compounds with a large volume per atom in our tests, it missed measured formation enthalpies by 0.06 eV per atom and volumes by 1.7% on average. Its competing phases and elements may have used any of our builds. Put on one zero, their energies agreed within 0.13 meV per atom in nine of ten, but about one magnetic run in fifty ended in another state."}, "notes": ["A learned potential took the relaxation's first steps, and DFT finished it. No distortion of lower symmetry was looked for, except any that an order of spins or orbitals brings, so the crystal may be unstable against one.", "The values with spin–orbit coupling rest on a further run, with no atom moved. All the others leave it out. In our tests on six compounds, our DFT code and VASP differed by 0.01 eV per atom on average in the coupling's effect on the formation energy.", "The hull is built from a list of measured and predicted phases of these elements, in the same method. Most of those were relaxed by a learned potential and then loosely by DFT, which in a few left the potential's cell as it was.", "Without spin–orbit coupling, which lowers free atoms of Tl, Pb, Bi and Po, the cohesive energy is too high.", "A label such as Tl1 counts that element's sites, in the structure's order.", "Our list of phases has no other structure of this formula, so none was compared.", "r²SCAN leaves the 4f electron of trivalent Ce at the Fermi level, which can make an insulator a metal. A partly filled 4f shell has several states in r²SCAN, and a calculation can end in one that is up to 0.1 eV per atom above the lowest.", "With spin–orbit coupling a gap in r²SCAN+rVV10 is usually too narrow, so it needn't be nearer the real one than the gap without."], "caution": "Some of these results are doubtful; see the notes after them.", "values": {"formation_energy_eV_per_atom": -1.543, "energy_above_hull_meV_per_atom": 38, "cohesive_energy_eV_per_atom": 4.46, "band_gap_eV": 0.41, "gap_is_direct": false, "least_direct_gap_eV": 0.48, "density_g_per_cm3": 5.72, "volume_Å3_per_atom": 27.74, "magnetic_order": "none", "formation_energy_with_spin_orbit_eV_per_atom": -1.506, "band_gap_with_spin_orbit_eV": 0.28, "least_direct_gap_with_spin_orbit_eV": 0.4, "dimensions_of_bonding": 3, "is_polar": false, "nearest_neighbours_Å": {"Ce–S": 2.69, "Sr–S": 2.95, "Tl–S": 3.14}, "neighbours": {"Tl1": "6 S (4 at 3.30 and 2 at 3.37 Å) [TlS₆ octahedron, angles 79 to 101°]", "Tl2": "6 S (2 at 3.14 and 4 at 3.16 Å) [TlS₆ octahedron, angles 76 to 104°]", "Sr": "6 S (4 at 2.95 and 2 at 2.96 Å) [SrS₆ octahedron, angles 82 to 98°]", "Ce": "6 S (2 at 2.69 and 4 at 2.79 Å) [CeS₆ octahedron, angles 83 to 97°]", "S1": "1 Ce at 2.69 Å, 2 Sr at 2.95 Å and 3 Tl (2 at 3.16 and 1 at 3.37 Å)", "S2": "2 Ce at 2.79 Å, 1 Sr at 2.96 Å and 3 Tl (1 at 3.14 and 2 at 3.30 Å)"}, "lowest_mixture_of_other_formulas": [{"formula": "Tl4CeS4", "space_group": "C2/m", "share_of_atoms": 0.54, "formation_energy_eV_per_atom": -1.008, "structure_is_from": "Alexandria"}, {"formula": "SrS", "space_group": "Fm-3m", "share_of_atoms": 0.25, "formation_energy_eV_per_atom": -2.489, "structure_is_from": "the Materials Project"}, {"formula": "Ce3S5", "space_group": "Pnma", "share_of_atoms": 0.12, "formation_energy_eV_per_atom": -2.321, "structure_is_by_analogy": true}, {"formula": "TlCe2S6", "space_group": "Immm", "share_of_atoms": 0.09, "formation_energy_eV_per_atom": -1.504, "structure_is_by_analogy": true}], "energy_above_that_mixture_meV_per_atom": 38}, "structure": {"cell": {"a": 7.227, "b": 4.188, "c": 7.719, "beta": 108.15}, "sites": [["Tl", "1a", 0, 0, 0], ["Tl", "1e", 0.5, 0.5, 0], ["Sr", "1f", 0, 0.5, 0.5], ["Ce", "1g", 0.5, 0, 0.5], ["S", "2m", 0.263, 0, 0.7082], ["S", "2n", 0.2841, 0.5, 0.2949]], "relaxed_in": "r²SCAN+rVV10", "before_relaxation": {"source": "a calculated one from the Alexandria database", "space_group": "P2/m", "cell": {"a": 7.315, "b": 4.235, "c": 7.795, "beta": 108.22}, "sites": [["Tl", "1a", 0, 0, 0], ["Tl", "1e", 0.5, 0.5, 0], ["Sr", "1f", 0, 0.5, 0.5], ["Ce", "1g", 0.5, 0, 0.5], ["S", "2m", 0.2632, 0, 0.7055], ["S", "2n", 0.2862, 0.5, 0.2979]]}}, "notes_on_the_results": {"notes": ["With a gap as narrow as this crystal's, r²SCAN+rVV10 can put the wrong valley lowest, as it does in Ge.", "Through its 6 S, Tl1 shares edges with 6 Tl, 4 Sr and 2 Ce, and corners with 6 Ce. Through its 6 S, Tl2 shares edges with 6 Tl, 2 Sr and 4 Ce, and corners with 6 Sr. Through its 6 S, Sr shares edges with 6 Tl, 2 Sr and 4 Ce, and corners with 6 Tl. Through its 6 S, Ce shares edges with 6 Tl, 4 Sr and 2 Ce, and corners with 6 Tl.", "The formation energy is relative to hcp Tl, fcc Sr (ferromagnetic in r²SCAN+rVV10, unlike the real metal; the moments lower that metal by about 8 meV per Sr atom), fcc Ce and orthorhombic S₈.", "No moments survive from a start with parallel spins.", "The band gap is indirect, from the zone-boundary point k = (0, 0, 0.5) to the zone-boundary point k = (0, 0.5, 0). The least direct gap lies at the zone-boundary point k = (0, 0, 0.5). Here k is in the reciprocal axes of the conventional cell.", "Spin–orbit coupling changes the gap by at most a third, and on average narrows the direct gaps by under a third of the least one, so the bands are taken not to be inverted by it.", "In r²SCAN+rVV10, a gap as narrow as this crystal's is often half the real one, or less.", "Its Ce comes out tetravalent, with no moment, which is doubtful in a compound without N, O, F or Cl: in our tests Ce was trivalent in all 30 such compounds that had a gap and a measured structure, though most of their formulas ask for that. So the real crystal, if it exists, may have moments on Ce, and then a narrower gap or none, whatever the method's usual error."]}, "run_times": {"relaxation_and_ground_state": ["The learned potential PET-MAD, first guess at the structure, which DFT may not use (8 atoms): 10 s on 4 vCPUs (AMD EPYC).", "Our DFT code, r²SCAN+rVV10 single point, 2 runs (8 atoms): 13 s (54 k-points) and 19 s (48 k-points, spin-polarised) on 4 vCPUs (Intel Xeon).", "Our DFT code, r²SCAN+rVV10 single point (8 atoms, 256 k-points): 9 s on 16 vCPUs (Intel Xeon).", "Our DFT code, r²SCAN+rVV10 relaxation, 2 runs (8 atoms): 8 s (80 k-points, 6 steps) and 13 s (168 k-points, 2 steps) on 16 vCPUs (Intel Xeon).", "Our DFT code, r²SCAN+rVV10 single point with band energies (8 atoms, 96 k-points, bands at 182 k-points): 15 s on 16 vCPUs (Intel Xeon).", "Our DFT code, r²SCAN+rVV10 single point with band energies (8 atoms, 96 k-points, bands at 33 k-points): 17 s on 4 vCPUs (Intel Xeon).", "Our DFT code, r²SCAN+rVV10+SOC single point with band energies, 2 runs (8 atoms, 54 k-points): 12 s (bands at 13 k-points) and 12 s (with a search for the band edges over many further k-points) on 16 vCPUs (Intel Xeon).", "Together these used 22 vCPU-minutes."]}}